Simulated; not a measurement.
{"formula": "Pb(XeF2)3(AsF6)2", "space_group": "C2/m", "property": "orbital make-up of the electronic states", "method": {"name": "r²SCAN+rVV10, with Löwdin's projections of the states", "program": "our DFT code", "known_error": "In our tests on 61 crystals, our DFT code and VASP agreed within 0.05 eV on a centre and 1 point on a share nine times in ten, but another choice of orbitals often changes a share by 10 to 60% of itself, and typically moves a centre by 0.1 eV, or by 0.3 for an early metal's d and 0.7 for a metal's p."}, "notes": ["Our DFT code projects the states on free atoms' orbitals, made orthogonal by Löwdin's method, and our own script averages over energy, so counts and shares are approximate.", "A shell's centre is the mean energy of the middle 80% of its filled states, over all its element's atoms, and its marks are the means around their 10% and 90% points. Its count includes its share of the bonds, so a formally empty shell has one too.", "What a shell has below the lowest energy that is counted, as in the 2s bands of N, O and F, is left out, so its count can be short.", "Energies are from the valence-band top, and states are counted down to −12 eV, or −17 for Pb 6s and As 4s. A shell may have gaps between its marks, so its centre is a mean and needn't be a level. Weight in a distant band can pull a mark far out, and the centre too.", "The shares of the highest filled and the lowest empty state are means over any states that are degenerate with them. Those within 0.3 eV can differ, since a flatter band nearby can outweigh that state.", "The rest of the states lies in shells that aren't named, such as most elements' outer s, or in no orbital, as between the atoms.", "These states are calculated without spin–orbit coupling, which would split Pb 6p and Xe 5p.", "The remaining notes are on the crystal's structure and ground state.", "Without spin–orbit coupling, the gap in r²SCAN+rVV10 of a halide of Tl or Pb is typically about 10% too narrow.", "With spin–orbit coupling a gap in r²SCAN+rVV10 is usually too narrow, so it needn't be nearer the real one than the gap without."], "caution": "The crystal's structure or ground state is in some doubt; see the notes after the results.", "structure": {"cell": {"a": 12.213, "b": 12.174, "c": 10.644, "beta": 99.15}, "sites": [["Pb", "4i", 0.213, 0, 0.7176], ["As", "4e", 0.25, 0.25, 0], ["As", "4i", 0.2977, 0, 0.3944], ["Xe", "2a", 0, 0, 0], ["Xe", "2b", 0, 0.5, 0], ["Xe", "8j", 0.0562, 0.2398, 0.3353], ["F", "4i", 0.033, 0, 0.8196], ["F", "4i", 0.1787, 0, 0.4749], ["F", "4i", 0.2067, 0, 0.2527], ["F", "4i", 0.3781, 0, 0.5465], ["F", "4i", 0.4118, 0, 0.3192], ["F", "4i", 0.4145, 0, 0.8221], ["F", "8j", 0.0767, 0.1503, 0.6319], ["F", "8j", 0.1266, 0.2373, 0.0601], ["F", "8j", 0.1775, 0.3061, 0.8629], ["F", "8j", 0.1914, 0.325, 0.309], ["F", "8j", 0.2025, 0.3579, 0.5995], ["F", "8j", 0.2306, 0.1172, 0.9326]], "relaxed_in": "r²SCAN+rVV10", "starting_structure": "a measured one from the Crystallography Open Database"}, "values": {"filled_shells": {"Pb 6s": {"electrons_per_atom": 1.9, "centre_eV": -3.73, "lower_mark_eV": -7.0, "upper_mark_eV": -0.2}, "Pb 6p": {"electrons_per_atom": 0.6, "centre_eV": -3.86, "lower_mark_eV": -6.2, "upper_mark_eV": -2.1}, "As 4s": {"electrons_per_atom": 0.6, "centre_eV": -9.14, "lower_mark_eV": -9.3, "upper_mark_eV": -9.0}, "As 4p": {"electrons_per_atom": 0.9, "centre_eV": -5.32, "lower_mark_eV": -5.7, "upper_mark_eV": -4.4}, "Xe 5p": {"electrons_per_atom": 4.6, "centre_eV": -2.05, "lower_mark_eV": -5.4, "upper_mark_eV": -0.3}, "F 2p": {"electrons_per_atom": 5.5, "centre_eV": -2.6, "lower_mark_eV": -5.4, "upper_mark_eV": -1.0}}, "shares_within_0.3_eV_of_the_valence_band_top_percent": {"F 2p": 48, "Xe 5p": 35, "Pb 6s": 14, "the rest": 2}, "shares_within_0.3_eV_of_the_conduction_band_bottom_percent": {"Xe 5p": 56, "F 2p": 28, "Pb 6p": 9, "the rest": 7}, "shares_of_the_highest_filled_state_percent": {"F 2p": 49, "Xe 5p": 29, "Pb 6s": 19, "the rest": 2}, "shares_of_the_lowest_empty_state_percent": {"Xe 5p": 56, "F 2p": 24, "Pb 6p": 12, "the rest": 8}}, "ground_state": {"method": "r²SCAN+rVV10", "program": "our DFT code", "energy_above_hull_meV_per_atom": 0, "magnetic_order": "none"}, "notes_on_the_results": {"notes": ["The remaining notes are on the crystal's structure and ground state.", "The ground state's band edges weren't searched for again with spin–orbit coupling, so its gap with that may be too wide."]}, "run_times": {"this_property": ["Our DFT code, r²SCAN+rVV10 single point with density of states (48 atoms, 3×3×3 k-mesh, 294-point k-mesh for the density of states): 2.5 min on 16 vCPUs (AMD EPYC)."]}}